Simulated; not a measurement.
{"formula": "BiMgO3", "space_group": "P2_1/c", "property": "Seebeck coefficient against doping and temperature", "of": {"carriers": "electrons"}, "method": {"name": "Boltzmann equation at a constant relaxation time, on r²SCAN's bands with spin–orbit coupling", "program": "The DFT code and BoltzTraP2 26.3.1", "known_error": "In our only tests with gaps over 1 eV in r²SCAN, on three oxides and TiCoSb, whose gaps reach 2.2 eV, it fell short of all 14 measured coefficients, typically by a third. Our checks add no k-points between the lines that a note describes, so a value can occasionally be off by several times what they show, above all where many bands cross near an edge, as in a supercell."}, "notes": ["Each mass is that of one parabolic band with as many electrons and the same conductivity or Seebeck coefficient.", "The values without an axis are for grains of all orientations side by side. In so low a symmetry the axes are the conductivity's principal ones, which are found anew at each doping and temperature.", "While one sign of carrier conducts, the coefficient depends on how the relaxation time changes with energy, and not on its length. The second set of values has scattering in proportion to the density of states, which in doped crystals missed measurements by more, nearly always falling short, and sometimes had the wrong sign.", "Doping only moves the Fermi level in the static crystal's bands, which is crude at 10²¹ per cm³. Phonon drag and polarons are left out, and whether the crystal can be so doped or so heated isn't calculated.", "The remaining notes are on the crystal's structure and ground state.", "The gap in r²SCAN is typically 20 to 30% too narrow, by our tests.", "With spin–orbit coupling a gap in r²SCAN is usually too narrow, so it needn't be nearer the real one than the gap without."], "values": {"net_doping_per_cm3": [1e+18, 1e+19, 1e+20, 1e+21], "seebeck_coefficient_microvolt_per_K": {"300 K": [-510, -316, -152, -87], "600 K": [-663, -466, -282, -146], "900 K": [-746, -549, -356, -183]}, "seebeck_coefficient_with_scattering_by_density_of_states_microvolt_per_K": {"300 K": [-442, -247, -76, -2], "600 K": [-547, -349, -162, -45], "900 K": [-627, -430, -238, -95]}, "seebeck_coefficient_by_axis_microvolt_per_K": {"best conducting": {"300 K": [-513, -319, -158, -89], "600 K": [-671, -474, -290, -148], "900 K": [-751, -554, -360, -184]}, "second": {"300 K": [-512, -317, -151, -91], "600 K": [-665, -468, -285, -153], "900 K": [-752, -556, -362, -190]}, "third": {"300 K": [-497, -302, -130, -41], "600 K": [-610, -413, -225, -83], "900 K": [-678, -481, -287, -118]}}, "conductivity_over_relaxation_time_1e18_per_ohm_m_s": {"300 K": [0.027, 0.27, 2.5, 19], "600 K": [0.022, 0.22, 2.1, 17], "900 K": [0.018, 0.18, 1.8, 16]}, "conductivity_over_relaxation_time_by_axis_1e18_per_ohm_m_s": {"best conducting": {"300 K": [0.038, 0.38, 3.5, 30], "600 K": [0.032, 0.32, 3.1, 27], "900 K": [0.028, 0.27, 2.7, 24]}, "second": {"300 K": [0.033, 0.33, 3.0, 23], "600 K": [0.026, 0.26, 2.5, 21], "900 K": [0.022, 0.22, 2.2, 20]}, "third": {"300 K": [0.011, 0.11, 0.91, 3.6], "600 K": [0.0067, 0.066, 0.59, 3.1], "900 K": [0.0041, 0.041, 0.38, 2.5]}}, "undoped_seebeck_coefficient_microvolt_per_K": {"900 K": -379}, "undoped_seebeck_coefficient_with_scattering_by_density_of_states_microvolt_per_K": {"900 K": -705}, "undoped_seebeck_coefficient_by_axis_microvolt_per_K": {"best conducting": {"900 K": -440}, "second": {"900 K": -337}, "third": {"900 K": -227}}, "undoped_conductivity_over_relaxation_time_1e18_per_ohm_m_s": {"900 K": 0.00078}, "undoped_conductivity_over_relaxation_time_by_axis_1e18_per_ohm_m_s": {"best conducting": {"900 K": 0.0011}, "second": {"900 K": 0.00099}, "third": {"900 K": 0.00019}}, "undoped_carriers_of_each_sign_per_cm3": {"900 K": 3e+16}, "fermi_level_above_the_conduction_band_bottom_eV": {"300 K": [-0.09, -0.02, 0.06, 0.19], "600 K": [-0.25, -0.13, 0.0, 0.16], "900 K": [-0.45, -0.27, -0.08, 0.12]}, "conductivity_mass_in_electron_masses": {"300 K": [1.0, 1.0, 1.1, 1.5], "600 K": [1.3, 1.3, 1.4, 1.6], "900 K": [1.6, 1.6, 1.6, 1.8]}, "seebeck_mass_in_electron_masses": {"300 K": [1.1, 1.2, 1.3, 3.0], "600 K": [1.9, 1.9, 2.0, 2.9], "900 K": [2.4, 2.4, 2.4, 2.8]}, "highest_power_factor_over_relaxation_time_1e10_W_per_m_K2_s": {"300 K": 14, "600 K": 37, "900 K": 52}, "doping_at_that_power_factor_per_cm3": {"300 K": 1e+21, "600 K": 1e+21, "900 K": 1e+21}, "seebeck_coefficient_at_that_power_factor_microvolt_per_K": {"300 K": -87, "600 K": -146, "900 K": -183}, "with_a_coefficient_of_at_least_100_microvolt_per_K": {"highest_power_factor_over_relaxation_time_1e10_W_per_m_K2_s": {"300 K": 11}, "doping_at_that_power_factor_per_cm3": {"300 K": 5e+20}, "seebeck_coefficient_at_that_power_factor_microvolt_per_K": {"300 K": -101}}, "gap_of_these_bands_eV": 1.55}, "structure": {"cell": {"a": 5.603, "b": 5.657, "c": 9.811, "beta": 124.61}, "sites": [["Bi", "2a", 0, 0, 0], ["Bi", "2d", 0.5, 0, 0.5], ["Mg", "4e", 0.242, 0.0213, 0.7196], ["O", "4e", 0.1278, 0.1422, 0.4613], ["O", "4e", 0.2436, 0.6895, 0.3902], ["O", "4e", 0.4135, 0.1346, 0.2716]], "relaxed_in": "r²SCAN", "starting_structure": "a guess, made by putting other elements into another crystal's structure, and relaxing or resizing it with learned potentials"}, "ground_state": {"method": "r²SCAN", "program": "dft", "energy_above_hull_meV_per_atom": 117, "magnetic_order": "none"}, "notes_on_the_results": {"notes": ["The bands have a gap of 1.55 eV, against a gap of 1.69 eV without spin–orbit coupling.", "Within 0.3 eV of their bottom, the conduction bands have minima at the zone-boundary point k = (0, 0.5, 0.5) (one valley), at the zone-boundary point k = (0, 0.5, 0.5) (one valley, 0.12 eV higher) and at the zone-boundary point k = (0.5, 0, 0) (one valley, 0.19 eV higher). Here k is in the reciprocal axes of the conventional cell. Valleys with a barrier of under 15 meV between them count as one. Where two bands cross, the interpolation can make the crossing look like a valley.", "The sums count the calculated bands' states within 1.2 eV of the band edges, with BoltzTraP2's limit on the Fermi function's argument (fd._FD_XMAX) set to 60. For the second set, our script finds the mean squared velocity at each energy in bins of 0.005 meV, on up to eight randomly shifted k-meshes.", "BoltzTraP2 interpolated the bands from 842 k-points that symmetry leaves distinct, and misses further points near the edges by about 1 meV. The crystal's lattice planes lie up to 8.1 Å apart, so each k-point near a band edge was put on a line of 12 across the zone, at right angles to those planes. As a check, the sums were repeated with lines of half as many, and with a Fourier series that is smoother from one line to the next, each time with other random shifts. That changes the given tables of Seebeck coefficients and conductivities by 2% or less, with a coefficient's size taken as at least 86 μV/K and at most 500.", "The undoped values hang on the gap, and the coefficient above all on the assumption that electrons and holes have the same relaxation time. At 900 K they hold only for a perfect crystal, since a real one's defects can outnumber so few carriers. At 300 and 600 K so few carriers cross the gap that they aren't given.", "The highest power factor is sought among the dopings of 10¹⁷ to 10²¹ per cm³ that give the coefficient the carriers' own sign, and leave the Fermi level within 0.5 eV of the gap. At 300, 600 and 900 K it is still rising at one of those limits. At 300 K its coefficient is under 100 μV/K in size, so the carriers' own conduction of heat would leave a poor thermoelectric.", "The remaining notes are on the crystal's structure and ground state.", "Another structure of this formula, one built by analogy with a form of BaBiO₃, in space group R-3, lies 18 meV per atom below the crystal."]}, "run_times": {"this_property": ["r²SCAN+SOC single point with band energies, 4 runs (20 atoms, 36 k-points): from 30 s (bands at 48 k-points) to 53 s (bands at 134 k-points) on 16 vCPUs (AMD EPYC), summing to 2.9 min.", "r²SCAN+SOC single point with band energies, 3 runs (20 atoms, 36 k-points, bands at 160 k-points): 3.7 to 5.9 min each on 16 vCPUs (Intel Xeon), summing to 14 min.", "BoltzTraP2, band interpolation and Boltzmann transport, 3 runs (20 atoms, 7 bands): from 14 s to 20 s (both of those: 842 irreducible k-points) on 4 vCPUs (AMD EPYC), summing to 51 s.", "BoltzTraP2, band interpolation and search for valleys (20 atoms, 7 bands, 368 irreducible k-points): 2 s on 4 vCPUs (Intel Xeon).", "Together these used 4.5 vCPU-hours."]}}